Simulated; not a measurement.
{"formula": "Sr2CuO2I", "space_group": "R-3m", "property": "relaxed structure and formation energy", "method": {"name": "r²SCAN", "program": "dft", "known_error": "On oxides and halides in our tests, it missed measured formation enthalpies by 0.07 eV per atom and volumes by 1% on average. Its competing phases and elements may have used any of our builds. Put on one zero, their energies agreed within 0.13 meV per atom in nine of ten, but about one magnetic run in fifty ended in another state."}, "notes": ["A learned potential took the relaxation's first steps, and DFT finished it. No distortion of lower symmetry was looked for, except any that an order of spins or orbitals brings, so the crystal may be unstable against one.", "The values with spin–orbit coupling rest on a further run, with no atom moved. All the others leave it out.", "The hull is built from a list of measured and predicted phases of these elements, in the same method. Most of those were relaxed by a learned potential and then loosely by DFT, which in a few left the potential's cell as it was.", "In our tests the cohesive energies of 22 transition metals missed by 0.4 eV per atom on average, and a compound carries its elements' errors in proportion.", "Our list of phases has no other structure of this formula, so none was compared.", "r²SCAN binds monovalent Cu in oxides too weakly against divalent Cu and the metal, by about 0.1 eV for each Cu atom in our test against measurement. So it makes Cu₂O unstable against CuO and Cu, though the real one is stable.", "r²SCAN puts Cu's and Ag's filled d levels too high, so such a compound's gap is typically 0.8 to 1.5 eV too narrow, and can close."], "structure": {"cell": {"a": 4.102, "c": 29.565}, "sites": [["Sr", "6c", 0, 0, 0.2522], ["Cu", "3a", 0, 0, 0], ["O", "6c", 0, 0, 0.0606], ["I", "3b", 0, 0, 0.5]], "relaxed_in": "r²SCAN", "before_relaxation": {"source": "a calculated one, made by putting other elements into a structure from the Materials Project or the Crystallography Open Database and relaxing it with the learned potential PET-OMat", "space_group": "R-3m", "cell": {"a": 4.122, "c": 29.823}, "sites": [["Sr", "6c", 0, 0, 0.2519], ["Cu", "3a", 0, 0, 0], ["O", "6c", 0, 0, 0.0609], ["I", "3b", 0, 0, 0.5]]}}, "values": {"formation_energy_eV_per_atom": -2.147, "energy_above_hull_meV_per_atom": 14, "cohesive_energy_eV_per_atom": 4.55, "band_gap_eV": 2.77, "gap_is_direct": true, "least_direct_gap_eV": 2.77, "density_g_per_cm3": 4.6, "volume_Å3_per_atom": 23.93, "magnetic_order": "none", "formation_energy_with_spin_orbit_eV_per_atom": -2.142, "band_gap_with_spin_orbit_eV": 2.76, "least_direct_gap_with_spin_orbit_eV": 2.76, "dimensions_of_bonding": 3, "is_polar": false, "nearest_neighbours_Å": {"Cu–O": 1.79, "Sr–O": 2.44, "Sr–I": 3.47}, "neighbours": {"Sr": "3 O at 2.44 Å, 3 Cu at 3.37 Å and 3 I at 3.47 Å [SrO₃I₃ octahedron, angles 73 to 114°]", "Cu": "2 O at 1.79 Å (180° apart)", "O": "1 Cu at 1.79 Å and 3 Sr at 2.44 Å", "I": "6 Sr at 3.47 Å"}, "lowest_mixture_of_other_formulas": [{"formula": "Sr2CuO3", "space_group": "Immm", "share_of_atoms": 0.5, "formation_energy_eV_per_atom": -2.317, "structure_is_from": "the Materials Project"}, {"formula": "Sr2OI2", "space_group": "Ibam", "share_of_atoms": 0.417, "formation_energy_eV_per_atom": -2.404, "structure_is_from": "the Materials Project"}, {"formula": "Cu", "share_of_atoms": 0.083}], "energy_above_that_mixture_meV_per_atom": 14}, "notes_on_the_results": {"notes": ["Through its 3 O and 3 I, Sr shares edges with 9 Sr, and corners with 3 Sr (Sr–I–Sr 180°). That count leaves out Cu.", "The formation energy is relative to fcc Sr (ferromagnetic in r²SCAN, unlike the real metal; the moments lower that metal by about 8 meV per Sr atom), fcc Cu, O₂ molecules and solid I₂.", "The relaxed crystal is itself among the listed phases, one from OQMD.", "No moments survive from a start with parallel spins.", "The band gap is direct, at the zone-boundary point k = (0.5, 0, 0.5). Here k is in the reciprocal axes of the conventional cell."]}, "run_times": {"relaxation_and_ground_state": ["r²SCAN single point, 3 runs (6 atoms): from 4 s (49 k-points) to 5 s (338 k-points) on 4 vCPUs, summing to 14 s.", "r²SCAN relaxation (6 atoms, 100 k-points, 5 steps): 5 s on 4 vCPUs (AMD EPYC).", "r²SCAN single point with band energies, 2 runs (6 atoms, 100 k-points): 5 s (bands at 18 k-points) and 7 s (bands at 61 k-points) on 4 vCPUs (AMD EPYC).", "r²SCAN+SOC single point with band energies (6 atoms, 49 k-points, bands at 8 k-points): 7 s on 4 vCPUs (AMD EPYC).", "Together these used 2.5 vCPU-minutes."]}}